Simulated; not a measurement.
{"formula": "SrV(PO4)2", "space_group": "P-1", "property": "band gap", "method": {"name": "HSE06, without phonons or spin–orbit coupling", "program": "dft", "known_error": "In our tests on seven magnetic oxides of Ti or V, HSE06's gap was 0.9 to 2.2 eV wider than the measured one."}, "notes": ["The least direct gap is taken within one spin.", "HSE06's band edges were sought on its k-mesh, at points where the ground state's bands lie at or near their edges, and where its own levels pointed to a narrower gap. So a place that symmetry doesn't fix is usually taken from those bands, and is only rough.", "Excitations within a partly filled d shell can absorb light far below this gap.", "Coordinates of k are in the reciprocal axes of the conventional cell.", "The remaining notes are on the crystal's structure and ground state.", "r²SCAN+U can choose the wrong magnetic order, or give one to a crystal that really has none.", "A U can give moments to a compound with one d electron that really has none, as it does the metal SrVO₃, and VO₂, whose ions really pair."], "caution": "The crystal's structure or ground state is in some doubt; see the notes after the results.", "structure": {"cell": {"a": 5.882, "b": 6.974, "c": 8.827, "alpha": 108.66, "beta": 102.37, "gamma": 100.44}, "sites": [["Sr", "2i", 0.2452, 0.2238, 0.4435], ["V", "2i", 0.1997, 0.811, 0.0435], ["P", "2i", 0.1022, 0.5848, 0.2787], ["P", "2i", 0.3471, 0.0226, 0.7993], ["O", "2i", 0.0572, 0.4039, 0.1043], ["O", "2i", 0.1147, 0.4444, 0.6612], ["O", "2i", 0.1387, 0.7926, 0.2355], ["O", "2i", 0.157, 0.9436, 0.8804], ["O", "2i", 0.2183, 0.0104, 0.63], ["O", "2i", 0.3347, 0.5867, 0.3919], ["O", "2i", 0.4473, 0.0881, 0.1967], ["O", "2i", 0.4905, 0.749, 0.074]], "relaxed_in": "r²SCAN+U (U = 1 eV on V)", "starting_structure": "a calculated one from the Materials Project"}, "values": {"band_gap_eV": 3.23, "gap_type": "indirect", "valence_top_at": "zone-boundary point k = (0.5, 0, −0.5)", "conduction_bottom_at": "near k = (0, 0.33, −0.33)", "least_direct_gap_eV": 3.26, "least_direct_gap_at": "zone-boundary point k = (0.5, 0, −0.5)", "sizes_of_the_largest_moments_within_atomic_spheres_μB": {"V": 0.79}}, "ground_state": {"method": "r²SCAN+U", "program": "dft", "energy_above_hull_meV_per_atom": 116, "band_gap_eV": 1.59, "magnetic_order": "ferromagnetic", "kind_of_order_is_decided_in_this_method": false}, "notes_on_the_results": {"notes": ["Both edges belong to the majority spin.", "The remaining notes are on the crystal's structure and ground state.", "The crystal lies 116 meV per atom above another structure of this formula, one from OQMD in space group C2/m.", "The magnetic order is undecided, since the lowest states are too close to rank with confidence.", "The gap depends on the order: in r²SCAN+U and on the same k-points, another state, with opposed spins and no net moment, has a gap that is 0.11 eV wider."]}, "run_times": {"this_property": ["HSE06 single point with band energies (24 atoms, 36 k-points, bands at 6 k-points, spin-polarised): 64 s on 16 vCPUs (AMD EPYC)."]}}